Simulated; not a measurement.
{"formula": "Ca6Br5Cl7", "space_group": "Amm2", "property": "effective masses", "method": {"name": "r²SCAN+rVV10 without spin–orbit coupling or phonons, as the bare bands' conductivity masses, averaged over each edge's carriers at 300 K", "program": "The DFT code and BoltzTraP2 26.3.1", "known_error": "In our tests against HSE06 with spin–orbit coupling, r²SCAN's mean masses were 8% off for the electrons of 12 semiconductors and 13% off for the holes of nine, which were mostly too light."}, "notes": ["A carrier's mass is the harmonic mean over directions.", "The distance to the next band is the least at one k-point, among the states within 0.1 eV of the edge.", "A density-of-states mass gives the effective density of states at 300 K, and can lie under the conductivity mass where a band isn't parabolic.", "The remaining notes are on the crystal's structure and ground state.", "The gap of a halide in r²SCAN+rVV10 is typically 25 to 35% too narrow, by our tests."], "structure": {"cell": {"a": 12.661, "b": 8.936, "c": 9.54}, "sites": [["Ca", "2a", 0, 0, 0], ["Ca", "2b", 0.5, 0, 0.4848], ["Ca", "4c", 0.1617, 0, 0.4815], ["Ca", "4c", 0.3329, 0, 0.9832], ["Br", "2a", 0, 0, 0.6919], ["Br", "4c", 0.3308, 0, 0.6836], ["Br", "4c", 0.3318, 0, 0.2835], ["Cl", "2a", 0, 0, 0.2906], ["Cl", "4e", 0.5, 0.1953, 0.9836], ["Cl", "8f", 0.1653, 0.1957, 0.9883]], "relaxed_in": "r²SCAN+rVV10", "starting_structure": "a calculated one from the Alexandria database"}, "values": {"electron_mass_mₑ": 0.83, "electron_masses_by_direction_mₑ": {"along a": 0.62, "along c": 0.75, "along b": 1.5}, "electron_density_of_states_mass_mₑ": 0.83, "effective_density_of_conduction_states_at_300_K_per_cm3": 1.9e+19, "conduction_bottom_at": "Γ", "distance_to_the_next_conduction_band_eV": 0.22, "hole_mass_mₑ": 2.4, "hole_masses_by_direction_mₑ": {"along c": 1.8, "along b": 2.7, "along a": 3.2}, "hole_density_of_states_mass_mₑ": 2.1, "effective_density_of_valence_states_at_300_K_per_cm3": 7.9e+19, "valence_top_at": "Γ", "distance_to_the_next_valence_band_eV": 0.02}, "ground_state": {"method": "r²SCAN+rVV10", "program": "dft", "energy_above_hull_meV_per_atom": 15, "magnetic_order": "none"}, "run_times": {"this_property": ["r²SCAN+rVV10 single point with band energies, 5 runs (18 atoms, 18 k-points): from 17 s (bands at 27 k-points) to 1.7 min (bands at 320 k-points) on 16 vCPUs (Intel Xeon), summing to 4.8 min.", "BoltzTraP2, band interpolation and Boltzmann transport (18 atoms, 9 bands, 322 irreducible k-points): 3 s on 4 vCPUs (AMD EPYC).", "Together these used 76 vCPU-minutes."]}}